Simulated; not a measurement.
{"formula": "LiBaB9O15", "space_group": "R-3c", "property": "relaxed structure and ground state", "method": {"name": "LDA", "program": "dft", "in_general": "The crystal is relaxed with density functional theory in a plane-wave PAW code, using LDA, the local density approximation, with spin. DFT starts from a learned potential's guess (PET-MAD or PET-OMat) where that lies near the starting structure, and from the starting structure too where the guess goes far. A few collinear magnetic orders are tried wherever a moment survives, and the relaxation keeps the starting symmetry unless such an order lowers it. All this is at 0 K, for perfectly ordered crystals, without zero-point energy, spin–orbit coupling, a Hubbard U or long-range dispersion forces.", "caveats": ["Its PAW files were made for PBE, and in tests two programs' LDA formation energies typically differed by 0.01 eV per atom, and by 0.02 in oxides."]}, "values": {"volume_Å3_per_atom": 11.04, "density_g_per_cm3": 2.79, "formation_energy_eV_per_atom": -2.818, "band_gap_eV": 5.59, "least_direct_gap_eV": 5.59, "magnetic_order": "none"}, "structure": {"cell": {"a": 10.811, "c": 17.01}, "sites": [["Li", "6a", 0, 0, 0.25], ["Ba", "6b", 0, 0, 0], ["B", "18e", 0.4325, 0, 0.25], ["B", "36f", 0.0633, 0.2672, 0.1881], ["O", "18e", 0.1713, 0, 0.25], ["O", "36f", 0.014, 0.2679, 0.9733], ["O", "36f", 0.1089, 0.5509, 0.7922]], "relaxed_in": "LDA", "starting_structure": "a measured one from the Crystallography Open Database", "before_relaxation": {"space_group": "R-3c", "cell": {"a": 10.964, "c": 17.033}, "sites": [["Li", "6a", 0, 0, 0.25], ["Ba", "6b", 0, 0, 0], ["B", "18e", 0.4306, 0, 0.25], ["B", "36f", 0.0646, 0.268, 0.1887], ["O", "18e", 0.1716, 0, 0.25], ["O", "36f", 0.016, 0.2688, 0.9725], ["O", "36f", 0.1067, 0.5514, 0.7933]]}}, "measured": ["The calculation began from the structure of COD 4336051 (Wu et al., Inorganic Chemistry, 2013, doi:10.1021/ic4015465)."], "notes_on_the_results": {"notes": ["Relaxed LiBaB₉O₁₅: space group R-3c, 52 atoms in the primitive cell, 11.04 Å³ per atom, 2.79 g/cm³", "Neighbours: Li has 3 O at 1.85 Å [LiO₃ trigonal plane]. Ba has 12 O (6 at 2.86 and 6 at 3.00 Å). B1 has 4 O (2 at 1.45 and 2 at 1.46 Å). B2 has 3 O (2 at 1.35 and 1 at 1.39 Å). O1 has 2 B at 1.39 Å (120° apart) and 1 Li at 1.85 Å. O2 and O3 have 2 B at 1.35 to 1.46 Å (118 to 122° apart) and 1 Ba at 2.86 to 3.00 Å.", "Formation energy: −2.818 eV per atom, from bcc Li (space group Im-3m), bcc Ba (space group Im-3m), α-rhombohedral B (space group R-3m) and O₂ molecules.", "Magnetism: no moments survive from a start with parallel spins.", "Band gap (LDA): 5.59 eV, direct, at Γ."]}, "run_times": {"this_calculation": ["The learned potential PET-MAD, first guess at the structure, which DFT may not use (52 atoms): 15 s on 4 vCPUs (AMD EPYC).", "LDA single point (52 atoms, 3×3×3 k-mesh, spin-polarised): 16 s on 4 vCPUs (AMD EPYC).", "LDA single point (52 atoms, 80 k-points): 8 s on 16 vCPUs (AMD EPYC).", "LDA relaxation (52 atoms, 3×3×3 k-mesh, 6 steps): 11 s on 16 vCPUs (Intel Xeon).", "LDA single point with band energies (52 atoms, 3×3×3 k-mesh, bands at 27 k-points): 11 s on 16 vCPUs (AMD EPYC).", "LDA single point with band energies (52 atoms, 3×3×3 k-mesh, bands at 3 k-points): 11 s on 4 vCPUs (AMD EPYC).", "Together these used 11 vCPU-minutes."]}}